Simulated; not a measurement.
{"formula": "Cs2Gd2SeS3", "space_group": "P3m1", "property": "magnetic ground state among collinear orders", "method": {"name": "r²SCAN+rVV10", "program": "dft", "known_error": "On compounds whose moments are Gd's in our tests, it told rightly whether a magnet has a net moment or is an antiferromagnet in 74 of 88, and gave a net moment to 14 of the 68 antiferromagnets. Its competing phases and elements may have used any of our builds. Put on one zero, their energies agreed within 0.13 meV per atom in nine of ten, but about one magnetic run in fifty ended in another state."}, "notes": ["The moments are spins alone, and a site's is that within a sphere whose radius is about 0.4 of its atom's shortest bond.", "A label such as Gd1 counts that element's sites, in the structure's order.", "The gap in r²SCAN+rVV10 is typically 20 to 30% too narrow, by our tests.", "The nearest spins form triangles, whose three spins can't all be opposed. So a non-collinear order, which this search leaves out, may be lower."], "caution": "Some of these results are doubtful; see the notes after them.", "values": {"magnetic_order": "antiferromagnetic", "kind_of_order_is_decided_in_this_method": true, "net_moment_μB_per_formula_unit": 0.0, "site_moments_μB": {"Gd1": [6.97, -6.97], "Gd2": [6.97, -6.97]}, "list_of_orders": [{"order": "the ground state's order (spins opposed in 2/3 of the Gd1–Gd1 pairs at 4.14 Å, 2/3 of the Gd2–Gd2 pairs at 4.14 Å, all of the Gd1–Gd2 pairs at 7.96 Å and all at 8.21 Å)", "energy_meV_per_magnetic_atom": -2.0}, {"order": "spins opposed in 2/3 of the Gd1–Gd1 pairs at 4.14 Å, 2/3 of the Gd2–Gd2 pairs at 4.14 Å, none of the Gd1–Gd2 pairs at 7.96 Å and all at 8.21 Å", "energy_meV_per_magnetic_atom": -2.0}, {"order": "spins opposed in 2/3 of the Gd1–Gd1 pairs at 4.14 Å, 2/3 of the Gd2–Gd2 pairs at 4.14 Å, none of the Gd1–Gd2 pairs at 7.96 Å and none at 8.21 Å", "energy_meV_per_magnetic_atom": -2.0}, {"order": "parallel spins", "energy_meV_per_magnetic_atom": 0}]}, "structure": {"cell": {"a": 4.14, "c": 16.174}, "sites": [["Cs", "1a", 0, 0, 0], ["Cs", "1b", "1/3", "2/3", 0.4927], ["Gd", "1c", "2/3", "1/3", 0.2462], ["Gd", "1c", "2/3", "1/3", 0.7539], ["Se", "1a", 0, 0, 0.6534], ["S", "1a", 0, 0, 0.3366], ["S", "1b", "1/3", "2/3", 0.1554], ["S", "1b", "1/3", "2/3", 0.8437]], "relaxed_in": "r²SCAN+rVV10", "starting_structure": "a calculated one from the Open Quantum Materials Database"}, "ground_state": {"method": "r²SCAN+rVV10", "program": "dft", "energy_above_hull_meV_per_atom": 3}, "notes_on_the_results": {"notes": ["By their coarse meshes of k-points, the list's energies can be several meV off.", "Spins are opposed in 2/3 of the Gd1–Gd1 pairs at 4.14 Å and in 2/3 of the Gd2–Gd2 pairs at 4.14 Å. The spins form alternating (012) layers, 3.3 Å apart.", "This is the lowest state found from ten collinear starts. The list's distances and energies, per Gd, are from rougher runs with fewer k-points, on the structure relaxed from parallel spins. With the full k-points, and relaxed only where that promised a gain, this state lies 1.9 meV per Gd below parallel spins. Relaxing this order promised next to no gain, so its structure is the one to which the parallel start relaxed. The list leaves out further states, from −2.0 up."]}}